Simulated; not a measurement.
{"formula": "Ba6RhPd2Au", "space_group": "R3", "property": "plasma frequency and Fermi velocity", "method": {"name": "r²SCAN", "program": "The DFT code and BoltzTraP2 26.3.1", "known_error": "In our tests on 28 metals, its plasma frequencies missed the measured ones by 13% in the median and were mostly too high, most of all in the magnets Fe and FeSn, at 1.7 and 2.6 times the measured."}, "notes": ["BoltzTraP2 interpolated the bands from 294 irreducible k-points. The sums over the Fermi surface are at 300 K, without spin–orbit coupling. The plasma frequency is Drude's, unscreened. All electrons are taken to have one mean free path λ, which isn't calculated. Correlations that make electrons heavier are left out.", "These are the figures of the magnetic order that is given, and can change much with that order."], "caution": "The crystal's structure or ground state is in some doubt; see the notes after the results.", "values": {"plasma_frequency_eV": 2.03, "rms_fermi_velocity_1e5_m_per_s": 3.42, "resistivity_times_mean_free_path_1e-16_ohm_m2": 44.7, "lowest_plasma_frequency_eV": 1.81, "highest_plasma_frequency_eV": 2.41, "resistivity_times_mean_free_path_along_best_axis_1e-16_ohm_m2": 33.0, "resistivity_times_mean_free_path_along_worst_axis_1e-16_ohm_m2": 54.4, "spin_polarisation_of_current_percent": -22}, "structure": {"cell": {"a": 7.859, "c": 22.404}, "sites": [["Ba", "9b", 0.003, 0.3268, 0], ["Ba", "9b", 0.0081, 0.693, 0.8398], ["Rh", "3a", 0, 0, 0.9219], ["Pd", "3a", 0, 0, 0.2535], ["Pd", "3a", 0, 0, 0.7474], ["Au", "3a", 0, 0, 0.4233]], "relaxed_in": "r²SCAN", "starting_structure": "a calculated one from the Alexandria database"}, "ground_state": {"method": "r²SCAN", "program": "dft", "energy_above_hull_meV_per_atom": 43, "magnetic_order": "ferromagnetic", "kind_of_order_is_decided_in_this_method": false}, "notes_on_the_results": {"notes": ["The plasma frequency is 1.81 eV in the ab plane and 2.41 along c, with a root mean square of 2.03.", "The resistivity times λ is 54.4 × 10⁻¹⁶ Ω m² in the ab plane and 33.0 along c, with a harmonic mean of 44.7.", "The mean plasma frequency is 1.27 eV for the majority spin and 1.59 eV for the minority spin, which add in squares. In these sums the two spins have 0.16 and 0.38 states per eV and atom, with root-mean-square velocities of 3.88 and 3.20 × 10⁵ m/s. With one relaxation time, the current's spin polarisation is 22%, in favour of the minority spin.", "The remaining notes are on the crystal's structure and ground state.", "The magnetic order is undecided, since no order with opposed spins was tried. DFT often gives a metal weak moments that the real one lacks, so this one's may not be real."]}, "run_times": {"this_property": ["r²SCAN single point with band energies, 5 runs (10 atoms, 245 k-points, spin-polarised): from 50 s (bands at 40 k-points) to 2.1 min (bands at 320 k-points) on 16 vCPUs (AMD EPYC), summing to 7.6 min.", "BoltzTraP2, band interpolation and Boltzmann transport, 3 runs (10 atoms): from 3 s (8 bands, 40 irreducible k-points) to 3 s (9 bands, 294 irreducible k-points) on 4 vCPUs (AMD EPYC), summing to 9 s.", "Together these used 2.0 vCPU-hours."]}}